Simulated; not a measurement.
{"formula": "La3AsTe2", "space_group": "Immm", "property": "electric field gradients and quadrupole couplings", "method": {"name": "r²SCAN+rVV10", "program": "dft", "known_error": "In our tests on 74 crystals, 83 quadrupole couplings of various elements lay typically 10% from the measured ones, and within 25% four times in five, though small ones can be far off."}, "notes": ["The gradients are for atoms at rest. Vzz is the tensor's principal value of largest size. A coupling is the size of eQVzz/h, for the isotope's tabulated quadrupole moment Q (Stone, IAEA, INDC(NDS)-0833, 2021). A site's number counts its element's sites in the structure's order.", "Spin–orbit coupling is left out, which can move the gradients at and beside Te. In our tests it moved some heavy elements' by next to nothing, and Bi's in Bi₂Se₃ by over half."], "caution": "Some of these results are doubtful; see the notes after them.", "structure": {"cell": {"a": 4.447, "b": 6.362, "c": 13.688}, "sites": [["La", "2a", 0, 0, 0], ["La", "4i", 0, 0, 0.3503], ["As", "2d", 0.5, 0, 0.5], ["Te", "4j", 0.5, 0, 0.1721]], "relaxed_in": "r²SCAN+rVV10", "starting_structure": "a calculated one from the Alexandria database"}, "values": {"sites": {"La1": {"Vzz_1e21_V_per_m2": -4.36, "asymmetry": 0.08, "isotope": "139La", "quadrupole_coupling_size_MHz": 21.7, "highest_NQR_line_MHz": 4.66}, "La2": {"Vzz_1e21_V_per_m2": 1.83, "asymmetry": 0.31, "isotope": "139La", "quadrupole_coupling_size_MHz": 9.09, "highest_NQR_line_MHz": 1.93}, "As": {"Vzz_1e21_V_per_m2": 4.66, "asymmetry": 0.23, "Vzz_axis": "along b (towards a neighbouring La)", "isotope": "75As", "quadrupole_coupling_size_MHz": 35.1, "highest_NQR_line_MHz": 17.7}, "Te": {"Vzz_1e21_V_per_m2": -2.99, "asymmetry": 0.54}}}, "ground_state": {"method": "r²SCAN+rVV10", "program": "dft", "energy_above_hull_meV_per_atom": 14, "magnetic_order": "none"}, "notes_on_the_results": {"notes": ["By Löwdin's projections, As's p orbital along the axis of Vzz holds 1.30 electrons, and the two across it 1.32 each on average. These counts move charge from anions to cations, so they compare only between sites with like neighbours, and to about 0.03 electron. In our tests an imbalance of under 0.2 electron followed the gradient poorly.", "At La1, La2 and Te, a coarser mesh of k-points may change the gradient by up to a quarter, or by 0.04 × 10²¹ V/m² where it is small.", "The remaining notes are on the crystal's structure and ground state.", "The crystal lies 14 meV per atom above another structure of this formula, one from Alexandria in space group C2/m."]}, "run_times": {"this_property": ["r²SCAN+rVV10 single point with electric field gradients, 2 runs (6 atoms): 13 s (960 k-points) and 23 s (1,944 k-points) on 16 vCPUs (AMD EPYC).", "r²SCAN+rVV10 single point (6 atoms, 480 k-points): 39 s on 4 vCPUs (AMD EPYC).", "Together these used 12 vCPU-minutes."]}}